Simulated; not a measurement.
{"formula": "Ti2NiAl", "space_group": "P4/mmm", "property": "Bader charges", "method": {"name": "r²SCAN, with Bader's analysis of the density", "program": "our DFT code", "known_error": "In our tests on over 100 crystals, our DFT code's and VASP's mean charges of an element differed by 0.01 e in the median, and by about 0.3 e at most, in perchlorates, where our DFT code's match a calculation with all the electrons."}, "notes": ["A Bader charge is not an oxidation state: in a salt it's usually smaller, and in an alloy it also counts how the atoms share the space.", "Our own script averages the atoms' charges, and gives any maximum of the density on a bond between two like atoms of a non-metal or metalloid to those atoms.", "Electrons between the atoms, as in an electride, count as an atom's unless the density has a maximum there.", "The remaining notes are on the crystal's structure and ground state.", "r²SCAN can give a metal moments that are too large, or that the real one lacks, and can choose the wrong order."], "caution": "The crystal's structure or ground state is in some doubt; see the notes after the results.", "values": {"mean_charges_e": {"Ti": 1.04, "Ni": -1.3, "Al": -0.79}, "mean_basin_volumes_Å3": {"Ti": 11.4, "Ni": 16.7, "Al": 19.3}}, "structure": {"cell": {"a": 2.765, "c": 7.705}, "sites": [["Ti", "2g", 0, 0, 0.2255], ["Ni", "1c", 0.5, 0.5, 0], ["Al", "1d", 0.5, 0.5, 0.5]], "relaxed_in": "r²SCAN", "starting_structure": "a calculated one from the Alexandria database"}, "ground_state": {"method": "r²SCAN", "program": "our DFT code", "energy_above_hull_meV_per_atom": 86, "magnetic_order": "ferrimagnetic", "kind_of_order_is_decided_in_this_method": false}, "notes_on_the_results": {"notes": ["The remaining notes are on the crystal's structure and ground state.", "Another structure of this formula, one from Alexandria in space group I4/mmm, lies 62 meV per atom below the crystal.", "The magnetic order is undecided, since most of the net moment is that of Ni spins, alone or in chains or layers, on which the other spins' couplings largely cancel, and no order was obtained that differs only in that these alternate."]}, "run_times": {"this_property": ["Our DFT code, r²SCAN single point with Bader charges (4 atoms, 3,468 k-points, spin-polarised): 4.7 min on 4 vCPUs (Intel Xeon)."]}}